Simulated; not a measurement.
{"series": "A molecule breaks one of a surface atom's bonds (the etchant: H₂O; the surface: α-cristobalite SiO₂(101) with 4.9 single silanols per nm²; the site: 1; the bond: to *O (a back bond); the atom's end groups: (OH)₃; the atom's bonds to the solid: 1; the earlier steps: 2 × H₂O)", "what_changes": "the proton's relay", "about": "These values are gathered from the members' own records, and the series may have further members that aren't given here. A pair of members is compared in the methods that have both. The methods disagree on it if two put it in opposite orders, each by more than any stated margin, and it's otherwise too close to tell if one is within that margin. Signs are counted likewise. A percentage is null where the mean size is within the margin. Agreement between methods doesn't show that they're right.", "quantities": [{"quantity": "the barrier from the lowest earlier minimum on the surface to the saddle, in eV", "methods_and_checks": ["Plane-wave PAW DFT on slabs in VASP 6.6.1, with no zero-point terms. A learned potential proposed the structures, r²SCAN+rVV10 converged them, and any other method is a single point on those. Where 17 saddles from the same search were set against experiments, mostly for small molecules on silicon and metals, r²SCAN+rVV10's energy from the gas was off by 0.38 eV on average (70% of their mean size), and too low in 16. Against seven measured activation energies of eliminations from silanes, halodisilanes and germanes in the gas, r²SCAN+rVV10 with zero-point terms was off by 0.18 eV on average (8%), and missed our mark on the changes between like reactions (0.28 eV off, or about 100% of their mean size). On those molecules ωB97M-V (7%) and CCSD(T) (5%) met our marks. The highest step of one atom's removal didn't predict the measured activation energies of eight whole etches of Si and SiO₂, and missed our mark. Three of those, all by halogens or their atoms, had a stage for which no path to a stable product was found, and the other five were off by 0.8 eV on average (about 80%). These checks, and any counts of repeated searches, are from calculations in our DFT code, another code. The quickest 26 of 28 steps that were searched afresh in both codes had the same sort of outcome, though in one a search found only a part of the path. Their r²SCAN+rVV10 barriers and other energies differed by a mean 0.018 eV (under 2%), and by at most 0.05 eV but for two reaction energies (0.13 and 0.28 eV), whose searches probably found different products. The other 2 weren't compared. RPBE has no dispersion term, so can put a state that dispersion binds, as it does a large adsorbed molecule, far too high. The methods' agreement is therefore also counted without it. A value “on a cluster” is a hybrid's on the slab, corrected to the named method on a cluster that is cut from it, and so isn't independent of that hybrid's."], "members": [{"member": "NH₃", "r²SCAN+rVV10": 1.09, "CCSD(T) on a cluster": 1.26, "HSE06-D3(BJ)": 1.24, "rev-vdW-DF2": 1.08, "RPBE": 1.52, "ωB97M-V on a cluster": 1.2}, {"member": "a group of the surface", "r²SCAN+rVV10": 1.59, "CCSD(T) on a cluster": 1.8, "HSE06-D3(BJ)": 1.73, "rev-vdW-DF2": 1.51, "RPBE": 1.79, "ωB97M-V on a cluster": 1.72}, {"member": "none", "note": "Its own record lists a doubt.", "r²SCAN+rVV10": 1.66, "CCSD(T) on a cluster": 1.85, "HSE06-D3(BJ)": 1.77, "rev-vdW-DF2": 1.59, "RPBE": 1.66, "ωB97M-V on a cluster": 1.75}], "agreement": {"margin": 0.03, "all methods but CCSD(T) on a cluster and RPBE and ωB97M-V on a cluster": {"on_each_member's_sign": {"agree": 3, "disagree": 0}, "on_each_pair's_order": {"agree": 3, "disagree": 0}}, "all methods": {"on_each_member's_sign": {"agree": 3, "disagree": 0}, "on_each_pair's_order": {"agree": 2, "disagree": 1}}, "HSE06-D3(BJ) against r²SCAN+rVV10": {"on_each_member's_sign": {"agree": 3, "disagree": 0}, "on_each_pair's_order": {"agree": 3, "disagree": 0}, "mean_difference": 0.133, "mean_absolute_difference_as_percent_of_the_mean_size": 9.2, "mean_absolute_difference_in_changes_between_members_as_percent_of_their_mean_size": 7.0}, "rev-vdW-DF2 against r²SCAN+rVV10": {"on_each_member's_sign": {"agree": 3, "disagree": 0}, "on_each_pair's_order": {"agree": 3, "disagree": 0}, "mean_difference": -0.0533, "mean_absolute_difference_as_percent_of_the_mean_size": 3.7, "mean_absolute_difference_in_changes_between_members_as_percent_of_their_mean_size": 12.3}, "CCSD(T) on a cluster against r²SCAN+rVV10": {"on_each_member's_sign": {"agree": 3, "disagree": 0}, "on_each_pair's_order": {"agree": 3, "disagree": 0}, "mean_difference": 0.19, "mean_absolute_difference_as_percent_of_the_mean_size": 13.1, "mean_absolute_difference_in_changes_between_members_as_percent_of_their_mean_size": 7.0}, "RPBE against r²SCAN+rVV10": {"on_each_member's_sign": {"agree": 3, "disagree": 0}, "on_each_pair's_order": {"agree": 2, "disagree": 1}, "mean_difference": 0.21, "mean_absolute_difference_as_percent_of_the_mean_size": 14.5, "mean_absolute_difference_in_changes_between_members_as_percent_of_their_mean_size": 75.4}, "ωB97M-V on a cluster against r²SCAN+rVV10": {"on_each_member's_sign": {"agree": 3, "disagree": 0}, "on_each_pair's_order": {"agree": 2, "disagree": 0, "too_close_to_tell": 1}, "mean_difference": 0.11, "mean_absolute_difference_as_percent_of_the_mean_size": 7.6, "mean_absolute_difference_in_changes_between_members_as_percent_of_their_mean_size": 7.0}}}, {"quantity": "the largest rise on the whole way from the reactants to the products, any desorption included, in eV", "methods_and_checks": ["Plane-wave PAW DFT on slabs in VASP 6.6.1, with no zero-point terms. A learned potential proposed the structures, r²SCAN+rVV10 converged them, and any other method is a single point on those. Where 17 saddles from the same search were set against experiments, mostly for small molecules on silicon and metals, r²SCAN+rVV10's energy from the gas was off by 0.38 eV on average (70% of their mean size), and too low in 16. Against seven measured activation energies of eliminations from silanes, halodisilanes and germanes in the gas, r²SCAN+rVV10 with zero-point terms was off by 0.18 eV on average (8%), and missed our mark on the changes between like reactions (0.28 eV off, or about 100% of their mean size). On those molecules ωB97M-V (7%) and CCSD(T) (5%) met our marks. The highest step of one atom's removal didn't predict the measured activation energies of eight whole etches of Si and SiO₂, and missed our mark. Three of those, all by halogens or their atoms, had a stage for which no path to a stable product was found, and the other five were off by 0.8 eV on average (about 80%). These checks, and any counts of repeated searches, are from calculations in our DFT code, another code. The quickest 26 of 28 steps that were searched afresh in both codes had the same sort of outcome, though in one a search found only a part of the path. Their r²SCAN+rVV10 barriers and other energies differed by a mean 0.018 eV (under 2%), and by at most 0.05 eV but for two reaction energies (0.13 and 0.28 eV), whose searches probably found different products. The other 2 weren't compared. RPBE has no dispersion term, so can put a state that dispersion binds, as it does a large adsorbed molecule, far too high. The methods' agreement is therefore also counted without it. A value “on a cluster” is a hybrid's on the slab, corrected to the named method on a cluster that is cut from it, and so isn't independent of that hybrid's."], "members": [{"member": "NH₃", "note": "It includes the relay's own desorption.", "r²SCAN+rVV10": 2.04, "CCSD(T) on a cluster": 1.92, "HSE06-D3(BJ)": 2.01, "rev-vdW-DF2": 1.9, "RPBE": 1.52, "ωB97M-V on a cluster": 1.93}, {"member": "a group of the surface", "r²SCAN+rVV10": 1.59, "CCSD(T) on a cluster": 1.8, "HSE06-D3(BJ)": 1.73, "rev-vdW-DF2": 1.51, "RPBE": 1.79, "ωB97M-V on a cluster": 1.72}, {"member": "none", "note": "Its own record lists a doubt.", "r²SCAN+rVV10": 1.66, "CCSD(T) on a cluster": 1.85, "HSE06-D3(BJ)": 1.77, "rev-vdW-DF2": 1.59, "RPBE": 1.66, "ωB97M-V on a cluster": 1.75}], "agreement": {"margin": 0.03, "all methods but CCSD(T) on a cluster and RPBE and ωB97M-V on a cluster": {"on_each_member's_sign": {"agree": 3, "disagree": 0}, "on_each_pair's_order": {"agree": 3, "disagree": 0}}, "all methods": {"on_each_member's_sign": {"agree": 3, "disagree": 0}, "on_each_pair's_order": {"agree": 0, "disagree": 3}}, "HSE06-D3(BJ) against r²SCAN+rVV10": {"on_each_member's_sign": {"agree": 3, "disagree": 0}, "on_each_pair's_order": {"agree": 3, "disagree": 0}, "mean_difference": 0.0733, "mean_absolute_difference_as_percent_of_the_mean_size": 5.3, "mean_absolute_difference_in_changes_between_members_as_percent_of_their_mean_size": 37.8}, "rev-vdW-DF2 against r²SCAN+rVV10": {"on_each_member's_sign": {"agree": 3, "disagree": 0}, "on_each_pair's_order": {"agree": 3, "disagree": 0}, "mean_difference": -0.0967, "mean_absolute_difference_as_percent_of_the_mean_size": 5.5, "mean_absolute_difference_in_changes_between_members_as_percent_of_their_mean_size": 15.6}, "CCSD(T) on a cluster against r²SCAN+rVV10": {"on_each_member's_sign": {"agree": 3, "disagree": 0}, "on_each_pair's_order": {"agree": 3, "disagree": 0}, "mean_difference": 0.0933, "mean_absolute_difference_as_percent_of_the_mean_size": 9.8, "mean_absolute_difference_in_changes_between_members_as_percent_of_their_mean_size": 73.3}, "RPBE against r²SCAN+rVV10": {"on_each_member's_sign": {"agree": 3, "disagree": 0}, "on_each_pair's_order": {"agree": 0, "disagree": 3}, "mean_difference": -0.107, "mean_absolute_difference_as_percent_of_the_mean_size": 13.6, "mean_absolute_difference_in_changes_between_members_as_percent_of_their_mean_size": 160.0}, "ωB97M-V on a cluster against r²SCAN+rVV10": {"on_each_member's_sign": {"agree": 3, "disagree": 0}, "on_each_pair's_order": {"agree": 2, "disagree": 0, "too_close_to_tell": 1}, "mean_difference": 0.0367, "mean_absolute_difference_as_percent_of_the_mean_size": 6.2, "mean_absolute_difference_in_changes_between_members_as_percent_of_their_mean_size": 53.3}}}, {"quantity": "the saddle's energy from the gas, in eV", "methods_and_checks": ["Plane-wave PAW DFT on slabs in VASP 6.6.1, with no zero-point terms. A learned potential proposed the structures, r²SCAN+rVV10 converged them, and any other method is a single point on those. Where 17 saddles from the same search were set against experiments, mostly for small molecules on silicon and metals, r²SCAN+rVV10's energy from the gas was off by 0.38 eV on average (70% of their mean size), and too low in 16. Against seven measured activation energies of eliminations from silanes, halodisilanes and germanes in the gas, r²SCAN+rVV10 with zero-point terms was off by 0.18 eV on average (8%), and missed our mark on the changes between like reactions (0.28 eV off, or about 100% of their mean size). On those molecules ωB97M-V (7%) and CCSD(T) (5%) met our marks. The highest step of one atom's removal didn't predict the measured activation energies of eight whole etches of Si and SiO₂, and missed our mark. Three of those, all by halogens or their atoms, had a stage for which no path to a stable product was found, and the other five were off by 0.8 eV on average (about 80%). These checks, and any counts of repeated searches, are from calculations in our DFT code, another code. The quickest 26 of 28 steps that were searched afresh in both codes had the same sort of outcome, though in one a search found only a part of the path. Their r²SCAN+rVV10 barriers and other energies differed by a mean 0.018 eV (under 2%), and by at most 0.05 eV but for two reaction energies (0.13 and 0.28 eV), whose searches probably found different products. The other 2 weren't compared. RPBE has no dispersion term, so can put a state that dispersion binds, as it does a large adsorbed molecule, far too high. The methods' agreement is therefore also counted without it. A value “on a cluster” is a hybrid's on the slab, corrected to the named method on a cluster that is cut from it, and so isn't independent of that hybrid's."], "members": [{"member": "NH₃", "r²SCAN+rVV10": -0.25, "CCSD(T) on a cluster": 0.08, "HSE06-D3(BJ)": -0.05, "rev-vdW-DF2": -0.2, "RPBE": 0.88, "ωB97M-V on a cluster": -0.02}, {"member": "a group of the surface", "r²SCAN+rVV10": 0.84, "CCSD(T) on a cluster": 1.15, "HSE06-D3(BJ)": 1.02, "rev-vdW-DF2": 0.8, "RPBE": 1.44, "ωB97M-V on a cluster": 1.06}, {"member": "none", "note": "Its own record lists a doubt.", "r²SCAN+rVV10": 0.85, "CCSD(T) on a cluster": 1.12, "HSE06-D3(BJ)": 0.99, "rev-vdW-DF2": 0.82, "RPBE": 1.25, "ωB97M-V on a cluster": 1.01}], "agreement": {"margin": 0.03, "all methods but CCSD(T) on a cluster and RPBE and ωB97M-V on a cluster": {"on_each_member's_sign": {"agree": 3, "disagree": 0}, "on_each_pair's_order": {"agree": 2, "disagree": 0, "too_close_to_tell": 1}}, "all methods": {"on_each_member's_sign": {"agree": 2, "disagree": 1}, "on_each_pair's_order": {"agree": 2, "disagree": 0, "too_close_to_tell": 1}}, "HSE06-D3(BJ) against r²SCAN+rVV10": {"on_each_member's_sign": {"agree": 3, "disagree": 0}, "on_each_pair's_order": {"agree": 2, "disagree": 0, "too_close_to_tell": 1}, "mean_difference": 0.173, "mean_absolute_difference_as_percent_of_the_mean_size": 26.8, "mean_absolute_difference_in_changes_between_members_as_percent_of_their_mean_size": 5.5}, "rev-vdW-DF2 against r²SCAN+rVV10": {"on_each_member's_sign": {"agree": 3, "disagree": 0}, "on_each_pair's_order": {"agree": 2, "disagree": 0, "too_close_to_tell": 1}, "mean_difference": -0.00667, "mean_absolute_difference_as_percent_of_the_mean_size": 6.2, "mean_absolute_difference_in_changes_between_members_as_percent_of_their_mean_size": 8.2}, "CCSD(T) on a cluster against r²SCAN+rVV10": {"on_each_member's_sign": {"agree": 2, "disagree": 1}, "on_each_pair's_order": {"agree": 2, "disagree": 0, "too_close_to_tell": 1}, "mean_difference": 0.303, "mean_absolute_difference_as_percent_of_the_mean_size": 46.9, "mean_absolute_difference_in_changes_between_members_as_percent_of_their_mean_size": 5.5}, "RPBE against r²SCAN+rVV10": {"on_each_member's_sign": {"agree": 2, "disagree": 1}, "on_each_pair's_order": {"agree": 2, "disagree": 0, "too_close_to_tell": 1}, "mean_difference": 0.71, "mean_absolute_difference_as_percent_of_the_mean_size": 109.8, "mean_absolute_difference_in_changes_between_members_as_percent_of_their_mean_size": 66.4}, "ωB97M-V on a cluster against r²SCAN+rVV10": {"on_each_member's_sign": {"agree": 2, "disagree": 0, "too_close_to_tell": 1}, "on_each_pair's_order": {"agree": 2, "disagree": 0, "too_close_to_tell": 1}, "mean_difference": 0.203, "mean_absolute_difference_as_percent_of_the_mean_size": 31.4, "mean_absolute_difference_in_changes_between_members_as_percent_of_their_mean_size": 6.4}}}, {"quantity": "the adsorption energy, in eV", "methods_and_checks": ["Plane-wave PAW DFT on slabs in VASP 6.6.1, with no zero-point terms. A learned potential proposed the structures, r²SCAN+rVV10 converged them, and any other method is a single point on those. Where 17 saddles from the same search were set against experiments, mostly for small molecules on silicon and metals, r²SCAN+rVV10's energy from the gas was off by 0.38 eV on average (70% of their mean size), and too low in 16. Against seven measured activation energies of eliminations from silanes, halodisilanes and germanes in the gas, r²SCAN+rVV10 with zero-point terms was off by 0.18 eV on average (8%), and missed our mark on the changes between like reactions (0.28 eV off, or about 100% of their mean size). On those molecules ωB97M-V (7%) and CCSD(T) (5%) met our marks. The highest step of one atom's removal didn't predict the measured activation energies of eight whole etches of Si and SiO₂, and missed our mark. Three of those, all by halogens or their atoms, had a stage for which no path to a stable product was found, and the other five were off by 0.8 eV on average (about 80%). These checks, and any counts of repeated searches, are from calculations in our DFT code, another code. The quickest 26 of 28 steps that were searched afresh in both codes had the same sort of outcome, though in one a search found only a part of the path. Their r²SCAN+rVV10 barriers and other energies differed by a mean 0.018 eV (under 2%), and by at most 0.05 eV but for two reaction energies (0.13 and 0.28 eV), whose searches probably found different products. The other 2 weren't compared. RPBE has no dispersion term, so can put a state that dispersion binds, as it does a large adsorbed molecule, far too high. The methods' agreement is therefore also counted without it. A value “on a cluster” is a hybrid's on the slab, corrected to the named method on a cluster that is cut from it, and so isn't independent of that hybrid's."], "members": [{"member": "NH₃", "r²SCAN+rVV10": -1.34, "CCSD(T) on a cluster": -1.18, "HSE06-D3(BJ)": -1.29, "rev-vdW-DF2": -1.28, "RPBE": -0.65, "ωB97M-V on a cluster": -1.22}, {"member": "a group of the surface", "r²SCAN+rVV10": -0.75, "CCSD(T) on a cluster": -0.65, "HSE06-D3(BJ)": -0.71, "rev-vdW-DF2": -0.71, "RPBE": -0.34, "ωB97M-V on a cluster": -0.66}, {"member": "none", "note": "Its own record lists a doubt.", "r²SCAN+rVV10": -0.8, "CCSD(T) on a cluster": -0.73, "HSE06-D3(BJ)": -0.78, "rev-vdW-DF2": -0.77, "RPBE": -0.41, "ωB97M-V on a cluster": -0.75}], "agreement": {"margin": 0.03, "all methods but CCSD(T) on a cluster and RPBE and ωB97M-V on a cluster": {"on_each_member's_sign": {"agree": 3, "disagree": 0}, "on_each_pair's_order": {"agree": 3, "disagree": 0}}, "all methods": {"on_each_member's_sign": {"agree": 3, "disagree": 0}, "on_each_pair's_order": {"agree": 3, "disagree": 0}}, "HSE06-D3(BJ) against r²SCAN+rVV10": {"on_each_member's_sign": {"agree": 3, "disagree": 0}, "on_each_pair's_order": {"agree": 3, "disagree": 0}, "mean_difference": 0.0367, "mean_absolute_difference_as_percent_of_the_mean_size": 3.8, "mean_absolute_difference_in_changes_between_members_as_percent_of_their_mean_size": 5.1}, "rev-vdW-DF2 against r²SCAN+rVV10": {"on_each_member's_sign": {"agree": 3, "disagree": 0}, "on_each_pair's_order": {"agree": 3, "disagree": 0}, "mean_difference": 0.0433, "mean_absolute_difference_as_percent_of_the_mean_size": 4.5, "mean_absolute_difference_in_changes_between_members_as_percent_of_their_mean_size": 5.1}, "CCSD(T) on a cluster against r²SCAN+rVV10": {"on_each_member's_sign": {"agree": 3, "disagree": 0}, "on_each_pair's_order": {"agree": 3, "disagree": 0}, "mean_difference": 0.11, "mean_absolute_difference_as_percent_of_the_mean_size": 11.4, "mean_absolute_difference_in_changes_between_members_as_percent_of_their_mean_size": 15.3}, "RPBE against r²SCAN+rVV10": {"on_each_member's_sign": {"agree": 3, "disagree": 0}, "on_each_pair's_order": {"agree": 3, "disagree": 0}, "mean_difference": 0.497, "mean_absolute_difference_as_percent_of_the_mean_size": 51.6, "mean_absolute_difference_in_changes_between_members_as_percent_of_their_mean_size": 50.8}, "ωB97M-V on a cluster against r²SCAN+rVV10": {"on_each_member's_sign": {"agree": 3, "disagree": 0}, "on_each_pair's_order": {"agree": 3, "disagree": 0}, "mean_difference": 0.0867, "mean_absolute_difference_as_percent_of_the_mean_size": 9.0, "mean_absolute_difference_in_changes_between_members_as_percent_of_their_mean_size": 11.9}}}, {"quantity": "the reaction energy, in eV", "methods_and_checks": ["Plane-wave PAW DFT on slabs in VASP 6.6.1, with no zero-point terms. A learned potential proposed the structures, r²SCAN+rVV10 converged them, and any other method is a single point on those. Where 17 saddles from the same search were set against experiments, mostly for small molecules on silicon and metals, r²SCAN+rVV10's energy from the gas was off by 0.38 eV on average (70% of their mean size), and too low in 16. Against seven measured activation energies of eliminations from silanes, halodisilanes and germanes in the gas, r²SCAN+rVV10 with zero-point terms was off by 0.18 eV on average (8%), and missed our mark on the changes between like reactions (0.28 eV off, or about 100% of their mean size). On those molecules ωB97M-V (7%) and CCSD(T) (5%) met our marks. The highest step of one atom's removal didn't predict the measured activation energies of eight whole etches of Si and SiO₂, and missed our mark. Three of those, all by halogens or their atoms, had a stage for which no path to a stable product was found, and the other five were off by 0.8 eV on average (about 80%). These checks, and any counts of repeated searches, are from calculations in our DFT code, another code. The quickest 26 of 28 steps that were searched afresh in both codes had the same sort of outcome, though in one a search found only a part of the path. Their r²SCAN+rVV10 barriers and other energies differed by a mean 0.018 eV (under 2%), and by at most 0.05 eV but for two reaction energies (0.13 and 0.28 eV), whose searches probably found different products. The other 2 weren't compared. RPBE has no dispersion term, so can put a state that dispersion binds, as it does a large adsorbed molecule, far too high. The methods' agreement is therefore also counted without it. A value “on a cluster” is a hybrid's on the slab, corrected to the named method on a cluster that is cut from it, and so isn't independent of that hybrid's. A relay comes back unchanged, so it can't change this energy. Any differences here only show which forms of the surface and the product each case's search found."], "members": [{"member": "NH₃", "r²SCAN+rVV10": 0.69, "CCSD(T) on a cluster": 0.74, "HSE06-D3(BJ)": 0.72, "rev-vdW-DF2": 0.61, "RPBE": -0.16, "ωB97M-V on a cluster": 0.71}, {"member": "a group of the surface", "note": "It's to the lowest product found. The path's own is +0.80 eV in r²SCAN+rVV10.", "r²SCAN+rVV10": 0.68, "HSE06-D3(BJ)": 0.7, "rev-vdW-DF2": 0.61, "RPBE": -0.15}, {"member": "none", "note": "Its own record lists a doubt. It's to the lowest product found. The path's own is +0.79 eV in r²SCAN+rVV10.", "r²SCAN+rVV10": 0.68, "HSE06-D3(BJ)": 0.7, "rev-vdW-DF2": 0.61, "RPBE": -0.15}], "agreement": {"margin": 0.03, "all methods but CCSD(T) on a cluster and RPBE and ωB97M-V on a cluster": {"on_each_member's_sign": {"agree": 3, "disagree": 0}, "on_each_pair's_order": {"agree": 0, "disagree": 0, "too_close_to_tell": 3}}, "all methods": {"on_each_member's_sign": {"agree": 0, "disagree": 3}, "on_each_pair's_order": {"agree": 0, "disagree": 0, "too_close_to_tell": 3}}, "HSE06-D3(BJ) against r²SCAN+rVV10": {"on_each_member's_sign": {"agree": 3, "disagree": 0}, "on_each_pair's_order": {"agree": 0, "disagree": 0, "too_close_to_tell": 3}, "mean_difference": 0.0233, "mean_absolute_difference_as_percent_of_the_mean_size": 3.4, "mean_absolute_difference_in_changes_between_members_as_percent_of_their_mean_size": null}, "rev-vdW-DF2 against r²SCAN+rVV10": {"on_each_member's_sign": {"agree": 3, "disagree": 0}, "on_each_pair's_order": {"agree": 0, "disagree": 0, "too_close_to_tell": 3}, "mean_difference": -0.0733, "mean_absolute_difference_as_percent_of_the_mean_size": 10.7, "mean_absolute_difference_in_changes_between_members_as_percent_of_their_mean_size": null}, "RPBE against r²SCAN+rVV10": {"on_each_member's_sign": {"agree": 0, "disagree": 3}, "on_each_pair's_order": {"agree": 0, "disagree": 0, "too_close_to_tell": 3}, "mean_difference": -0.837, "mean_absolute_difference_as_percent_of_the_mean_size": 122.4, "mean_absolute_difference_in_changes_between_members_as_percent_of_their_mean_size": null}}}]}